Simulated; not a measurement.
{"formula": "ZrTaAs", "space_group": "I4/mmm", "property": "electric field gradients and quadrupole couplings", "method": {"name": "r²SCAN", "program": "dft", "known_error": "In our tests on 74 crystals, 83 quadrupole couplings of various elements lay typically 10% from the measured ones, and within 25% four times in five, though small ones can be far off."}, "notes": ["The gradients are for atoms at rest. Vzz is the tensor's principal value of largest size. A coupling is the size of eQVzz/h, for the isotope's tabulated quadrupole moment Q (Stone, IAEA, INDC(NDS)-0833, 2021).", "Spin–orbit coupling is left out, which can move the gradients at and beside Ta. In our tests it moved some heavy elements' by next to nothing, and Bi's in Bi₂Se₃ by over half."], "caution": "Some of these results are doubtful; see the notes after them.", "values": {"sites": {"Zr": {"Vzz_1e21_V_per_m2": -9.15, "asymmetry": 0.0, "isotope": "91Zr", "quadrupole_coupling_size_MHz": 38.9, "highest_NQR_line_MHz": 11.7}, "Ta": {"Vzz_1e21_V_per_m2": -25.8, "asymmetry": 0.2, "isotope": "181Ta", "quadrupole_coupling_size_MHz": 1977, "highest_NQR_line_MHz": 422}, "As": {"Vzz_1e21_V_per_m2": 0.4, "asymmetry": 0.0, "Vzz_axis": "along c (towards a neighbouring Zr)", "isotope": "75As", "quadrupole_coupling_size_MHz": 3.02, "highest_NQR_line_MHz": 1.51}}}, "structure": {"cell": {"a": 3.905, "c": 14.48}, "sites": [["Zr", "4e", 0, 0, 0.1727], ["Ta", "4c", 0, 0.5, 0], ["As", "4e", 0, 0, 0.3637]], "relaxed_in": "r²SCAN", "starting_structure": "a calculated one, made by putting other elements into a structure from the Materials Project or the Crystallography Open Database and relaxing it with the learned potential PET-OMat"}, "ground_state": {"method": "r²SCAN", "program": "dft", "energy_above_hull_meV_per_atom": 30, "magnetic_order": "none"}, "notes_on_the_results": {"notes": ["By Löwdin's projections, As's p orbital along the axis of Vzz holds 1.27 electrons, and the two across it 1.27 each on average. These counts move charge from anions to cations, so they compare only between sites with like neighbours, and to about 0.03 electron. In our tests an imbalance of under 0.2 electron followed the gradient poorly.", "At Zr and Ta, a coarser mesh of k-points may change the gradient by up to a quarter, or by 0.04 × 10²¹ V/m² where it is small.", "The remaining notes are on the crystal's structure and ground state.", "The crystal lies 30 meV per atom above another structure of this formula, one from OQMD in space group Pnma."]}, "run_times": {"this_property": ["r²SCAN single point with electric field gradients (6 atoms, 3,888 k-points): 9 s on 16 vCPUs (AMD EPYC).", "r²SCAN single point with electric field gradients (6 atoms, 1,728 k-points): 29 s on 4 vCPUs (Intel Xeon).", "r²SCAN single point (6 atoms, 800 k-points): 14 s on 4 vCPUs (AMD EPYC).", "Together these used 5.3 vCPU-minutes."]}}